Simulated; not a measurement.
{"formula": "Ca2ZnGa3", "space_group": "Cm", "property": "electric field gradients and quadrupole couplings", "method": {"name": "r²SCAN", "program": "dft", "known_error": "In our tests on 74 crystals, 83 quadrupole couplings of various elements lay typically 10% from the measured ones, and within 25% four times in five, though small ones can be far off."}, "notes": ["The gradients are for atoms at rest. Vzz is the tensor's principal value of largest size. A coupling is the size of eQVzz/h, for the isotope's tabulated quadrupole moment Q (Stone, IAEA, INDC(NDS)-0833, 2021). A site's number counts its element's sites in the structure's order."], "caution": "Some of these results are doubtful; see the notes after them.", "structure": {"cell": {"a": 10.563, "b": 4.453, "c": 7.32, "beta": 133.63}, "sites": [["Ca", "2a", 0, 0, 0], ["Ca", "2a", 0.086, 0, 0.5852], ["Zn", "2a", 0.376, 0, 0.1867], ["Ga", "2a", 0.3828, 0, 0.5746], ["Ga", "2a", 0.7022, 0, 0.3953], ["Ga", "2a", 0.7078, 0, 0.0141]], "relaxed_in": "r²SCAN", "starting_structure": "a calculated one from the Materials Project"}, "values": {"sites": {"Ca1": {"Vzz_1e21_V_per_m2": 0.94, "asymmetry": 0.03, "isotope": "43Ca", "quadrupole_coupling_size_MHz": 0.93, "highest_NQR_line_MHz": 0.199}, "Ca2": {"Vzz_1e21_V_per_m2": 0.98, "asymmetry": 0.4, "isotope": "43Ca", "quadrupole_coupling_size_MHz": 0.971, "highest_NQR_line_MHz": 0.205}, "Zn": {"Vzz_1e21_V_per_m2": 3.43, "asymmetry": 0.16, "isotope": "67Zn", "quadrupole_coupling_size_MHz": 10.1, "highest_NQR_line_MHz": 3.02}, "Ga1": {"Vzz_1e21_V_per_m2": 2.14, "asymmetry": 0.68, "Vzz_axis": "at 75° to its shortest bond (to Ga)", "isotope": "69Ga", "quadrupole_coupling_size_MHz": 8.86, "highest_NQR_line_MHz": 4.76}, "Ga2": {"Vzz_1e21_V_per_m2": 3.43, "asymmetry": 0.75, "Vzz_axis": "towards a neighbouring Ga", "isotope": "69Ga", "quadrupole_coupling_size_MHz": 14.2, "highest_NQR_line_MHz": 7.74}, "Ga3": {"Vzz_1e21_V_per_m2": 6.06, "asymmetry": 0.51, "Vzz_axis": "at 81° to its shortest bond (to Zn)", "isotope": "69Ga", "quadrupole_coupling_size_MHz": 25.1, "highest_NQR_line_MHz": 13.1}}}, "ground_state": {"method": "r²SCAN", "program": "dft", "energy_above_hull_meV_per_atom": 0, "magnetic_order": "none"}, "notes_on_the_results": {"notes": ["By Löwdin's projections, Ga1's p orbital along the axis of Vzz holds 0.83 electrons, and the two across it 0.82 each on average; Ga2's p orbital along the axis of Vzz holds 0.79 electrons, and the two across it 0.86 each on average; Ga3's p orbital along the axis of Vzz holds 0.73 electrons, and the two across it 1.00 each on average. These counts move charge from anions to cations, so they compare only between sites with like neighbours, and to about 0.03 electron. In our tests such counts followed large changes of a gradient, but not always those of about 10%.", "At Ca1, Ca2 and Zn, a coarser mesh of k-points may change the gradient by up to a quarter, or by 0.04 × 10²¹ V/m² where it is small."]}, "run_times": {"this_property": ["r²SCAN single point with electric field gradients, 2 runs (6 atoms): 22 s (1,440 k-points) and 47 s (3,456 k-points) on 16 vCPUs (AMD EPYC).", "r²SCAN single point (6 atoms, 768 k-points): 49 s on 4 vCPUs (AMD EPYC).", "Together these used 22 vCPU-minutes."]}}